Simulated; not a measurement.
{"step": "(CH3)2NNH2* → CH3N(CH2)NH2* + H*", "covered_by": "CH2CHCHCH2*, 2 in the cell, or 2.0 a nm²", "face": "Ru(0001)", "about": "Part of a network of reactions for the thermal atomic layer deposition of Ru on itself. The slab was cut from the crystal at rev-vdW-DF2's lattice (a = 2.711, c = 4.276 Å), and is 6.4 Å thick, with its lowest 50% of atoms held. In rev-vdW-DF2's tests of this slab with Cl, CO and an adatom, a finer k-mesh than the energies' moved an energy of adsorption by up to 0.01 eV (0.5%), a wider cell (where the site was the same) by 0.01 eV (0.6%), and more held layers by 0.07 eV (3.3%), where the percentages are of those energies' mean size.", "method": "Plane-wave PAW DFT in our DFT code. rev-vdW-DF2 made the structures and vibrations, from starts that learned potentials proposed, and r²SCAN+rVV10, optB88-vdW and RPBE are single points on those structures. optB88-vdW is close kin to rev-vdW-DF2, so their agreement shows little. RPBE has no dispersion, so it binds large fragments too weakly, to the slab and to each other. A star marks what is adsorbed. Energies are electronic, with no zero-point energy unless they say so. PET-MAD ran with D3 dispersion. The slab is Ru64, with its lowest 32 atoms held, in a cell of 1.02 nm² by 25 Å, with a dipole correction. Its k-mesh is 2×2 shifted for structures and 3×3 shifted for energies, which are extrapolated from a Gaussian smearing of 0.2 eV. Each energy had a search for lower electronic states. rev-vdW-DF2's also tested for a magnet, and the other methods have spin only where it found one. In a bond or a structure the slab's atoms are marked (s) and the layer's (l), and z is from the slab's highest atom under the layer alone. Atoms count as bonded within 1.22 times the sum of their covalent radii plus 0.1 Å, and hollows of different stacking aren't told apart. Wavenumbers are with the slab held still, so by the reduced mass the stretch of a bond to one of its atoms is too low, by up to about half where that atom is much the lighter. The layer is held still too, so the stretch of a heavy atom's bond to one of its light atoms can be several times too low. The layer's copies are spectators, and whatever the equation names is added to them. Every structure has that same count, which stay whole on the slab but are arranged anew, and its energy is taken against the layer alone, as its own search arranged it, which needn't be the lowest way. What is added can squeeze the spectators into the rest of a small cell, which can cost more than on a wide face at this coverage. Only a metal atom that is added, bare or in a complex, may bond to spectators, and not if one of its ligands is their like. Any other bond to one counts as another species, and so as another step. Whether such a layer would form, or last at a process's temperature, isn't tested here. Each reactant and product is at its lowest found, in a cell of its own with the whole layer.", "the_layer_alone_in_rev-vdW-DF2": {"copies_by_their_bonds": {"C to 1 Ru (×2); C to 2 Ru; C to 3 Ru": 2}}, "search": "The learned potential PET-MAD began 18 scans and 40 guesses with the bonds half made, tried tops in 112 further arrangements of the spectators, and refined the lowest. DFT tried 3 of its lowest paths, and a lower one may exist. Moves between sites, of the spectators too, are taken to be faster than the step.", "known_errors": ["Against 15 barriers of small molecules on Ru, Rh, Ir and NiAl, derived from measurements (three are those of functionals that match molecular beams, one of them RPBE), the mean absolute error was 0.41 eV (46% of the mean size) in rev-vdW-DF2, 0.50 (55%) in r²SCAN+rVV10, 0.35 (39%) in optB88-vdW and 0.16 (18%) in RPBE. On average rev-vdW-DF2 put the 7 from the gas 0.56 eV (77%) too low, the 5 splittings on the surface 0.29 eV (31%) too low and the 3 recombinations 0.28 eV (22%) too high. In rev-vdW-DF2, 29 differences between them of over 0.2 eV (0.87 on average) were 58% off, and 86% had the right sign. So rev-vdW-DF2 missed our pass mark (0.2 eV and 25%, with differences under 50% off and 85% right in sign). RPBE met it. Trends between faces are barely tested. No measured case had a halogen, a precursor or a large ligand, or was on Mo or a silicide.", "That check is of clean faces. Among spectators only two values were checked, water's binding among O on Ru and CO's barrier to burning among O on Rh (with 0.44 of a layer, against the measured 0.5), and the mean absolute error was 0.18 eV (20% of the mean size) in rev-vdW-DF2, 0.33 (37%) in r²SCAN+rVV10, 0.18 (21%) in optB88-vdW and 0.27 (30%) in RPBE. These are too few for a pass.", "A lower arrangement may exist. A fragment that is no step's reactant has seldom had such a start.", "Of 161 random states and tops on covered faces, a search twice as long from another seed found one lower by over 0.1 eV for 29 (18%), by 1.12 eV at most, and only a higher one for 25. It found one for 1 of the 2 that had none.", "In 14 random cases with no spin in the narrower cells, VASP's r²SCAN+rVV10 gave the saddles' heights over their two ends within 0.008 eV of this program's on average (1.0% of their mean size), and 0.04 eV at worst."], "outcome": "The top is a saddle that was converged on DFT's forces, with a negative curvature along its mode. DFT relaxations from its two sides gave the structures before and after it. Those could stop at 0.05 eV/Å, so either may be a shelf and no true minimum.", "top_above_the_reactants_eV": {"covered": {"rev-vdW-DF2": 0.57, "r²SCAN+rVV10": 0.54, "optB88-vdW": 0.7, "RPBE": 0.75, "range": "0.21 eV, 33% of their mean size (0.16 eV without RPBE)"}, "clean": {"rev-vdW-DF2": 0.55, "r²SCAN+rVV10": 0.54, "optB88-vdW": 0.66, "RPBE": 0.7}}, "top_above_the_free_molecule_eV": {"covered": {"rev-vdW-DF2": -0.62, "r²SCAN+rVV10": -0.81, "optB88-vdW": -0.6, "RPBE": 0.98, "range": "1.79 eV, 238% of their mean size (0.21 eV without RPBE)", "signs": "differ, but only by RPBE's"}, "clean": {"rev-vdW-DF2": -1.26, "r²SCAN+rVV10": -1.52, "optB88-vdW": -1.15, "RPBE": 0.21}}, "rise_of_the_top_from_the_clean_face_eV": {"rev-vdW-DF2": 0.64, "r²SCAN+rVV10": 0.71, "optB88-vdW": 0.54, "RPBE": 0.77, "range": "0.23 eV, 35% of their mean size (0.17 eV without RPBE)", "signs": "agree"}, "rates": {"about": "By transition-state theory, at kT/h over the highest in free energy of the top and the two sides, with no tunnelling, diffusion or count of equivalent paths. Where two fragments meet, a constant is per site, and is to be multiplied by both coverages. The adsorbate's atoms vibrate harmonically on a rigid slab, with imaginary modes and those under 50 cm⁻¹ raised to that, which understates the entropy of what is loosely bound. They leave out the layer's own vibrations and the entropy of its arrangements. The products apart have no energy here, so no rise to them is counted.", "°C": [200, 300, 400], "forward": {"rev-vdW-DF2_zero_point_change_to_the_top_eV": -0.16, "rev-vdW-DF2_prefactor_over_the_top_at_300_°C_per_s": "2.6e+12", "log10_rate_constant_per_s": {"rev-vdW-DF2": [7.9, 8.7, 9.3], "r²SCAN+rVV10": [8.3, 9.0, 9.6], "optB88-vdW": [6.6, 7.6, 8.4], "RPBE": [6.0, 7.2, 8.0], "range": [2.3, 1.8, 1.6], "range_without_RPBE": [1.7, 1.4, 1.2]}}, "from_the_gas": {"about": "Of an ideal gas that is trapped at every collision, and then either leaves or takes this step, on 15 sites a nm². It assumes a free way to where the path begins, which may be a ready hole in the layer, so the real chance may be orders of magnitude lower.", "collisions_per_site_and_s_at_10_Pa": [10000.0, 9500.0, 8700.0], "log10_chance_per_collision_if_the_way_in_is_free": {"rev-vdW-DF2": [0.0, -0.1, -0.3], "r²SCAN+rVV10": [0.0, 0.0, 0.0], "optB88-vdW": [0.0, -0.1, -0.4], "RPBE": [-15.1, -13.3, -12.1], "range": [15.1, 13.3, 12.1], "range_without_RPBE": [0.0, 0.1, 0.4]}}}, "in_rev-vdW-DF2": {"apart": {"(CH3)2NNH2*": "N to 1 Ru (×2)", "H*": "H to 3 Ru"}, "along_the_path": {"before": {"eV_against_the_top_on_the_structures_mesh": -0.55, "parting_C1–H4_Å": 1.11, "bonded": "N to 1 Ru (×2)"}, "top": {"eV_against_the_top_on_the_structures_mesh": 0.0, "parting_C1–H4_Å": 1.44, "bonded": "C to 1 Ru; H to 1 Ru; N to 1 Ru (×2)"}, "after": {"eV_against_the_top_on_the_structures_mesh": -0.92, "parting_C1–H4_Å": 2.58, "bonded": "C to 1 Ru; H to 3 Ru; N to 1 Ru (×2)"}}, "at_the_top": {"bonds_to_the_slab_Å": {"C1–Ru(s)": [2.28], "H4–Ru(s)": [1.68], "N5–Ru(s)": [2.29], "N10–Ru(s)": [2.21]}, "own_bonds_Å": {"C1–N5": 1.47, "N5–C6": 1.48, "N5–N10": 1.46}, "bader_charge_e": -0.05, "bader_charges_e": {"C1": 0.15, "N5": -0.64, "C6": 0.29, "N10": -0.68}, "work_function_eV": {"the_layer_alone": 3.98, "with_it": 3.08}, "wavenumbers_cm-1": "959i 113 134 147 212 257 292 328 398 439 478 562 591 763 785 931 1009 1019 1093 1111 1171 1192 1272 1371 1391 1415 1431 1529 1865 2801 2885 2998 3023 3033 3163 3263", "to_the_nearest_spectators_Å": ["H3–H(l) 2.23", "H3–C(l) 2.69"], "structure_Å": "C1 0.00 0.00 2.20; H2 0.57 0.24 3.13; H3 -0.97 0.51 2.28; H4 1.15 0.48 1.48; N5 -0.22 -1.46 2.13; C6 -0.99 -1.97 3.28; H7 -1.98 -1.51 3.24; H8 -1.10 -3.06 3.17; H9 -0.49 -1.73 4.23; N10 1.11 -2.05 2.08; H11 1.71 -1.67 2.84; H12 1.01 -3.07 2.20; Ru(s) 0.35 0.50 0.00; Ru(s) -0.96 -1.85 0.00; Ru(s) 1.72 -1.87 -0.04; H(l) -3.16 0.87 2.24; C(l) -0.85 3.19 2.12"}}, "notes": ["In RPBE the reactant lies above the free molecule at this structure, so barriers and rates from that state mean little there."], "doubts": ["The barrier to getting through the layer from the gas has no estimate here, and may be what limits this step."], "run_times": ["a search for a fragment's layers with the learned potential PET-MAD (124 atoms): 1,649 s on 16 vCPUs (AMD EPYC).", "anneals by molecular dynamics, and relaxations with a learned potential, and not DFT (84 atoms): 85 s on one shared H100.", "relaxations with a learned potential, and not DFT (84 atoms): 1 s on one shared H100.", "rev-vdW-DF2 relaxation of a slab in our DFT code, 4 runs (84 atoms): 66 to 121 s each on 16 vCPUs (AMD EPYC).", "rev-vdW-DF2 single point on a slab in our DFT code, with a search for lower electronic states, 3 runs (84 to 96 atoms): 29 to 409 s each on 16 vCPUs (AMD EPYC, Intel Xeon).", "a search for a fragment's poses with the learned potential PET-MAD (76 atoms): 376 s on 16 vCPUs (AMD EPYC).", "a search for a step's saddles with the learned potential PET-MAD, 2 runs (76 to 96 atoms): 800 to 1,625 s each on 16 vCPUs (AMD EPYC).", "a search for a fragment's poses among spectators with the learned potential PET-MAD (96 atoms): 421 s on 16 vCPUs (Intel Xeon).", "rev-vdW-DF2 search for a saddle and its ends in our DFT code, with the learned potential PET-MAD choosing the steps (96 atoms): 1,086 s on 16 vCPUs (Intel Xeon).", "r²SCAN+rVV10 single point on a slab in our DFT code, with a search for lower electronic states, 2 runs (84 to 96 atoms): 136 to 145 s each on 16 vCPUs (AMD EPYC).", "optB88-vdW single point on a slab in our DFT code, with a search for lower electronic states, 2 runs (84 to 96 atoms): 49 to 72 s each on 16 vCPUs (AMD EPYC).", "RPBE single point on a slab in our DFT code, with a search for lower electronic states, 2 runs (84 to 96 atoms): 37 to 64 s each on 16 vCPUs (AMD EPYC, Intel Xeon).", "rev-vdW-DF2 force constants of an adsorbate by finite differences in our DFT code, 2 runs (96 atoms): 611 to 1,715 s each on 16 vCPUs (AMD EPYC, Intel Xeon)."]}